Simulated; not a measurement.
{"formula": "LaZnSn", "space_group": "P6_3/mmc", "property": "Seebeck coefficient against doping and temperature", "of": {"carriers": "holes"}, "method": {"name": "Boltzmann equation at a constant relaxation time, on r²SCAN's bands with spin–orbit coupling", "program": "The DFT code and BoltzTraP2 26.3.1", "known_error": "In our tests on six undoped semimetals at 300 K, it had the wrong sign in four, and missed the measured coefficients by 9 to 177 μV/K. In later tests with the DFT code on ScAs and WSi₂, whose bands overlap by over 1 eV, it had the right signs, and missed their small coefficients by up to 7 μV/K. Our only test on a doped crystal whose bands overlap by over 0.1 eV in r²SCAN was Cu₃SbSe₄, which is really a semiconductor, and there it missed measured coefficients by up to 340 μV/K. Our checks add no k-points between the lines that a note describes, so a value can occasionally be off by several times what they show, above all where many bands cross near an edge, as in a supercell."}, "notes": ["Each mass is that of one parabolic band with as many holes and the same conductivity or Seebeck coefficient. Those are of the holes alone, and count the undoped crystal's own among them.", "The values without an axis are for grains of all orientations side by side.", "While one sign of carrier conducts, the coefficient depends on how the relaxation time changes with energy, and not on its length. The second set of values has scattering in proportion to the density of states, which in doped crystals missed measurements by more, nearly always falling short, and sometimes had the wrong sign. Among undoped semimetals it had the measured sign in CoSi, NbP, NbAs, TaAs and ScAs, but on r²SCAN's bands not in Fe₂VAl.", "Doping only moves the Fermi level in the static crystal's bands, which is crude at 10²¹ per cm³. Phonon drag and polarons are left out, and whether the crystal can be so doped or so heated isn't calculated."], "caution": "Some of these results are doubtful; see the notes after them.", "structure": {"cell": {"a": 4.581, "c": 17.359}, "sites": [["La", "2a", 0, 0, 0], ["La", "2b", 0, 0, 0.25], ["Zn", "4f", "1/3", "2/3", 0.1557], ["Sn", "4f", "1/3", "2/3", 0.617]], "relaxed_in": "r²SCAN", "starting_structure": "a calculated one from the Materials Project"}, "values": {"net_doping_per_cm3": [1e+18, 1e+19, 1e+20, 1e+21], "seebeck_coefficient_microvolt_per_K": {"300 K": [-22, -22, -21, 11], "600 K": [-37, -36, -35, 14], "900 K": [-42, -42, -39, 11]}, "seebeck_coefficient_with_scattering_by_density_of_states_microvolt_per_K": {"300 K": [-3, -3, -2, -6], "600 K": [3, 3, 5, -1], "900 K": [8, 8, 9, 0]}, "seebeck_coefficient_by_axis_microvolt_per_K": {"a": {"300 K": [-22, -22, -22, 14], "600 K": [-38, -37, -36, 18], "900 K": [-44, -43, -40, 15]}, "c": {"300 K": [-20, -20, -19, 1], "600 K": [-33, -33, -32, -4], "900 K": [-36, -36, -35, -5]}}, "conductivity_over_relaxation_time_1e18_per_ohm_m_s": {"300 K": [50, 50, 48, 40], "600 K": [51, 51, 49, 42], "900 K": [52, 52, 50, 44]}, "conductivity_over_relaxation_time_by_axis_1e18_per_ohm_m_s": {"a": {"300 K": [59, 59, 56, 49], "600 K": [60, 60, 58, 51], "900 K": [63, 62, 60, 54]}, "c": {"300 K": [32, 32, 30, 23], "600 K": [32, 32, 30, 23], "900 K": [32, 31, 31, 25]}}, "undoped_seebeck_coefficient_microvolt_per_K": {"300 K": -22, "600 K": -37, "900 K": -42}, "undoped_seebeck_coefficient_with_scattering_by_density_of_states_microvolt_per_K": {"300 K": -3, "600 K": 3, "900 K": 8}, "undoped_seebeck_coefficient_by_axis_microvolt_per_K": {"a": {"300 K": -22, "600 K": -38, "900 K": -44}, "c": {"300 K": -20, "600 K": -33, "900 K": -36}}, "undoped_conductivity_over_relaxation_time_1e18_per_ohm_m_s": {"300 K": 50, "600 K": 51, "900 K": 52}, "undoped_conductivity_over_relaxation_time_by_axis_1e18_per_ohm_m_s": {"a": {"300 K": 59, "600 K": 60, "900 K": 63}, "c": {"300 K": 32, "600 K": 32, "900 K": 32}}, "undoped_carriers_of_each_sign_per_cm3": {"300 K": 4e+20, "600 K": 4.3e+20, "900 K": 4.9e+20}, "fermi_level_below_the_valence_band_top_eV": {"300 K": [0.54, 0.54, 0.56, 0.78], "600 K": [0.55, 0.55, 0.57, 0.77], "900 K": [0.56, 0.57, 0.58, 0.77]}, "conductivity_mass_in_electron_masses": {"300 K": [0.45, 0.45, 0.47, 0.7], "600 K": [0.48, 0.48, 0.49, 0.71], "900 K": [0.52, 0.52, 0.54, 0.74]}, "seebeck_mass_in_electron_masses": {"300 K": [0.36, 0.36, 0.36, 0.42], "600 K": [0.35, 0.35, 0.35, 0.44], "900 K": [0.36, 0.36, 0.37, 0.48]}, "highest_power_factor_over_relaxation_time_1e10_W_per_m_K2_s": {"300 K": 0.52, "600 K": 0.83, "900 K": 0.58}, "doping_at_that_power_factor_per_cm3": {"300 K": 1e+21, "600 K": 1e+21, "900 K": 1e+21}, "seebeck_coefficient_at_that_power_factor_microvolt_per_K": {"300 K": 11, "600 K": 14, "900 K": 11}, "overlap_of_these_bands_eV": 0.69}, "ground_state": {"method": "r²SCAN", "program": "dft", "energy_above_hull_meV_per_atom": 0, "magnetic_order": "none"}, "notes_on_the_results": {"notes": ["The undoped crystal's own electrons and holes change the coefficient by 10 μV/K or more up to 10²⁰ per cm³ at 300 K, up to 10²¹ at 600 K and up to 10²¹ at 900 K, and the second set's often at heavier doping and lower temperature too. Those values, of which some even have their sign reversed, hang on the overlap, and on giving electrons and holes the same relaxation time. r²SCAN can close a real gap. HSE06 gives these bands no gap.", "The bands have an overlap of 0.69 eV, against an overlap of 0.70 eV without spin–orbit coupling. A narrow gap or an overlap can change much with the method, and these results with it. r²SCAN puts empty f bands too low and filled ones too high, so these results would be unreliable if the narrow f bands of La lay near a band edge, which this calculation doesn't tell.", "The sums count the calculated bands' states within 1.2 eV of the band edges, with BoltzTraP2's limit on the Fermi function's argument (fd._FD_XMAX) set to 60. For the second set, our script finds the mean squared velocity at each energy in bins of 0.005 meV, on up to eight randomly shifted k-meshes.", "BoltzTraP2 interpolated the bands from 1,267 k-points that symmetry leaves distinct, and misses further points near the edges by about 2 meV. The crystal's lattice planes lie up to 17.4 Å apart, so each k-point near a band edge was put on a line of 12 across the zone, at right angles to those planes. As a check, the sums were repeated with lines of half as many, and with a Fourier series that is smoother from one line to the next, and on a coarser mesh of the interpolated bands, each time with other random shifts. That changes the given tables of Seebeck coefficients and conductivities by 2% or less, with a coefficient's size taken as at least 86 μV/K and at most 500.", "If the real crystal has a gap, even HSE06 may leave it too narrow or closed, since the structure was relaxed without one, which can move the bonds that set it.", "The undoped values hang on the overlap, and the coefficient above all on the assumption that electrons and holes have the same relaxation time. At 600 and 900 K the two sets disagree even in its sign, so the bands alone don't settle it.", "The highest power factor is sought among the dopings of 10¹⁷ to 10²¹ per cm³ that give the coefficient the carriers' own sign, and leave the Fermi level within 0.5 eV of the overlap. At 300, 600 and 900 K it is still rising at one of those limits. At 300, 600 and 900 K its coefficient is under 100 μV/K in size, so the carriers' own conduction of heat would leave a poor thermoelectric."]}, "run_times": {"this_property": ["r²SCAN+SOC single point with band energies, 8 runs (12 atoms, 243 k-points): from 26 s (bands at 20 k-points) to 3.5 min (bands at 203 k-points) on 16 vCPUs, summing to 17 min.", "BoltzTraP2, band interpolation and Boltzmann transport, 4 runs (12 atoms, 23 bands): from 56 s to 1.7 min (both of those: 1,267 irreducible k-points) on 4 vCPUs (AMD EPYC), summing to 5.8 min.", "Together these used 5.0 vCPU-hours."]}}